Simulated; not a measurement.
{"formula": "RhPd5Sn2", "space_group": "Pbam", "property": "Bader charges", "method": {"name": "r²SCAN, with Bader's analysis of the density", "program": "our DFT code", "known_error": "In our tests on over 100 crystals, our DFT code's and VASP's mean charges of an element differed by 0.01 e in the median, and by about 0.3 e at most, in perchlorates, where our DFT code's match a calculation with all the electrons."}, "notes": ["A Bader charge is not an oxidation state: in a salt it's usually smaller, and in an alloy it also counts how the atoms share the space.", "Our own script averages the atoms' charges, and gives any maximum of the density on a bond between two like atoms of a non-metal or metalloid to those atoms.", "Electrons between the atoms, as in an electride, count as an atom's unless the density has a maximum there.", "The values leave out spin–orbit coupling."], "values": {"mean_charges_e": {"Rh": -0.32, "Pd": -0.29, "Sn": 0.87}, "mean_basin_volumes_Å3": {"Rh": 16.3, "Pd": 16.0, "Sn": 15.3}}, "structure": {"cell": {"a": 5.669, "b": 11.343, "c": 3.948}, "sites": [["Rh", "2a", 0, 0, 0], ["Pd", "2c", 0, 0.5, 0], ["Pd", "4g", 0.0096, 0.251, 0], ["Pd", "4h", 0.2464, 0.6259, 0.5], ["Sn", "4h", 0.2409, 0.878, 0.5]], "relaxed_in": "r²SCAN", "starting_structure": "a calculated one from the Alexandria database"}, "ground_state": {"method": "r²SCAN", "program": "our DFT code", "energy_above_hull_meV_per_atom": 43, "magnetic_order": "none"}, "run_times": {"this_property": ["Our DFT code, r²SCAN single point with Bader charges (16 atoms, 324 k-points): 13 s on 16 vCPUs (AMD EPYC)."]}}